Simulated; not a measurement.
{"formula": "Li10PbSi2O10", "space_group": "C2/m", "property": "Bader charges", "method": {"name": "r²SCAN, with Bader's analysis of the density", "program": "our DFT code", "known_error": "In our tests on over 100 crystals, our DFT code's and VASP's mean charges of an element differed by 0.01 e in the median, and by about 0.3 e at most, in perchlorates, where our DFT code's match a calculation with all the electrons."}, "notes": ["Sites are numbered by element in the order of the structure's list, and are given only where an element's atoms differ by 0.05 e or more.", "A Bader charge is not an oxidation state: in a salt it's usually smaller, and in an alloy it also counts how the atoms share the space.", "Our own script averages the atoms' charges, and gives any maximum of the density on a bond between two like atoms of a non-metal or metalloid to those atoms.", "The values leave out spin–orbit coupling.", "The remaining notes are on the crystal's structure and ground state.", "The gap in r²SCAN is typically 20 to 30% too narrow, by our tests.", "With spin–orbit coupling a gap in r²SCAN is usually too narrow, so it needn't be nearer the real one than the gap without."], "values": {"mean_charges_e": {"Li": 0.89, "Pb": 1.17, "Si": 3.3, "O": -1.67}, "charges_of_unlike_sites_e": {"O1": -1.43, "O2": -1.71, "O3": -1.71, "O4": -1.71, "O5": -1.71, "O6": -1.52, "O7": -1.71, "O8": -1.72}, "mean_basin_volumes_Å3": {"Li": 3.0, "Pb": 24.2, "Si": 2.8, "O": 16.7}}, "structure": {"cell": {"a": 29.727, "b": 6.039, "c": 5.116, "beta": 99.46}, "sites": [["Li", "4i", 0.0078, 0, 0.7602], ["Li", "4i", 0.1761, 0, 0.4298], ["Li", "4i", 0.2298, 0, 0.1358], ["Li", "4i", 0.368, 0, 0.5137], ["Li", "8j", 0.0641, 0.214, 0.2298], ["Li", "8j", 0.1318, 0.2801, 0.0376], ["Li", "8j", 0.1949, 0.2586, 0.793], ["Pb", "4i", 0.461, 0, 0.2118], ["Si", "4i", 0.1005, 0, 0.6956], ["Si", "4i", 0.2807, 0, 0.6882], ["O", "4g", 0, 0.2501, 0], ["O", "4i", 0.0506, 0, 0.5031], ["O", "4i", 0.0946, 0, 0.01], ["O", "4i", 0.2277, 0, 0.739], ["O", "4i", 0.2856, 0, 0.3762], ["O", "4i", 0.4082, 0, 0.8566], ["O", "8j", 0.1298, 0.2186, 0.6437], ["O", "8j", 0.1937, 0.2741, 0.1756]], "relaxed_in": "r²SCAN", "starting_structure": "a calculated one from the Materials Project"}, "ground_state": {"method": "r²SCAN", "program": "our DFT code", "energy_above_hull_meV_per_atom": 2, "magnetic_order": "none"}, "run_times": {"this_property": ["Our DFT code, r²SCAN single point with Bader charges (46 atoms, 96 k-points): 22 s on 16 vCPUs (AMD EPYC)."]}}